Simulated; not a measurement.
{"formula": "CsLiAuSb", "space_group": "R3m", "property": "band gap", "method": {"name": "HSE06, without phonons or spin–orbit coupling, but for the values that name the coupling", "program": "dft", "known_error": "In our tests HSE06 closed several narrow gaps, of up to 0.3 eV, and an optical one of 0.75 eV. A zero can also be false where the real crystal has a lower symmetry."}, "notes": ["The remaining notes are on the crystal's structure and ground state.", "The ground state's two gaps alone don't show whether spin–orbit coupling has inverted the bands."], "caution": "The crystal's structure or ground state is in some doubt; see the notes after the results.", "structure": {"cell": {"a": 4.754, "c": 19.15}, "sites": [["Cs", "3a", 0, 0, 0], ["Li", "3a", 0, 0, 0.174], ["Au", "3a", 0, 0, 0.8151], ["Sb", "3a", 0, 0, 0.4944]], "relaxed_in": "r²SCAN+rVV10", "starting_structure": "a calculated one from the Alexandria database"}, "values": {"band_gap_eV": 0.0, "band_gap_with_spin_orbit_eV": 0.0}, "ground_state": {"method": "r²SCAN+rVV10", "program": "dft", "energy_above_hull_meV_per_atom": 42, "band_gap_eV": 0.0, "band_gap_with_spin_orbit_eV": 0.16, "magnetic_order": "none"}, "notes_on_the_results": {"notes": ["The bands touch, cross or nearly do, so any gap is under 0.05 eV.", "The band edges aren't followed once the gap has closed, so how far the bands overlap or have crossed is unknown.", "When HSE06 is made self-consistent with spin–orbit coupling, any gap is still under 0.05 eV.", "The remaining notes are on the crystal's structure and ground state.", "The ground state's bands, in r²SCAN+rVV10, touch or overlap only slightly, and that functional can close a real gap."]}, "run_times": {"this_property": ["HSE06 single point with band energies (4 atoms, 196 k-points, bands at 3 k-points): 22 s on 16 vCPUs (Intel Xeon).", "HSE06+SOC single point with band energies (4 atoms, 196 k-points, bands at 1 k-point): 3.2 min on 16 vCPUs (Intel Xeon).", "Together these used 57 vCPU-minutes."]}}